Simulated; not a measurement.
{"series": "on several surfaces: AlMe₂(OiPr) monomer binds at X–H and loses Me as CH₄", "what_changes": "the surface", "about": "These values are gathered from the members' own records, and the series may have further members that aren't given here. A pair of members is compared in the methods that have both. The methods disagree on it if two put it in opposite orders, each by more than any stated margin, and it's otherwise too close to tell if one is within that margin. Signs are counted likewise. A percentage is null where the mean size is within the margin. Agreement between methods doesn't show that they're right.", "quantities": [{"quantity": "the barrier from the lowest earlier minimum on the surface to the saddle, in eV", "methods_and_checks": [{"for": ["AlN(10-10), with one NH₂ on each top Al and one H on each top N", "TiN(111), with a full layer of NH in the places of the next N", "amorphous HfO₂ with 6.7 OH per nm²", "amorphous Ta₂O₅ with 4.7 OH per nm²", "chlorinated α-Al₂O₃(0001), with 5.1 terminal Cl and 5.1 bridging OH per nm²", "hydroxylated anatase TiO₂(001), with 4.7 terminal OH per nm²", "hydroxylated hexagonal La₂O₃(0001), with 10.0 OH per nm²", "hydroxylated monoclinic HfO₂(-111), with 2.3 terminal OH, 2.3 bridging OH and 2.3 H₂O per nm²", "hydroxylated monoclinic ZrO₂(-111), with 2.3 terminal OH, 2.3 bridging OH and 2.3 H₂O per nm²", "hydroxylated monoclinic ZrO₂(001), with 7.5 bridging OH per nm²", "hydroxylated wurtzite ZnO(0001), with 5.6 bridging OH per nm²", "hydroxylated wurtzite ZnO(10-10), with 3.0 terminal OH, 3.0 bridging OH and 3.0 H₂O per nm²", "hydroxylated α-Al₂O₃(0001), with 15.3 bridging OH per nm²", "hydroxylated β-Ga₂O₃(010), with 5.8 terminal OH and 5.8 bridging OH per nm²"], "about": "Plane-wave PAW DFT on slabs in the DFT code, with no zero-point terms. A learned potential proposed the structures, r²SCAN+rVV10 converged them, and any other method is a single point on those. This sort of step missed our check against measurements. Against 4 measured apparent activation energies, of silanes with silica's OH and of water with Al–CH₃, with zero-point terms added, r²SCAN+rVV10 was off by 0.27 eV on average (31% of their mean size), and too low in 2. On the same structures the error was 0.26 eV (30%) in HSE06-D3(BJ), 0.28 eV (33%) in rev-vdW-DF2, 0.48 eV (56%) in RPBE. Of 5 differences over 0.3 eV between those cases, r²SCAN+rVV10 had the right sign in 3, and was off by 0.45 eV (55%) on average. One reference was measured in supercritical CO₂, and one is our slope through two measured rates. No barrier of a metal precursor, or on a nitride, was checked. As a rough test of energies, one molecule's ligand exchanges in r²SCAN+rVV10 released this share of a whole cycle's measured heat, which includes the film's condensation: 72% for Al₂O₃. RPBE has no dispersion term, so can put a state that dispersion binds, as it does a large adsorbed molecule, far too high. The methods' agreement is therefore also counted without it."}, {"for": ["Ge(100)-(2×1), with one H on each dimer atom"], "about": "Plane-wave PAW DFT on slabs in the DFT code, with no zero-point terms. A learned potential proposed the structures, r²SCAN+rVV10 converged them, and any other method is a single point on those. This sort of step hasn't been checked against measurements. Where 17 of our saddles' energies from the gas were set against experiments, mostly for small molecules on silicon and metals, r²SCAN+rVV10 was off by 0.38 eV on average (70% of their mean size), and too low in 16. On the same structures the error was 0.30 eV (55%) in rev-vdW-DF2, 0.28 eV (51%) in RPBE. RPBE has no dispersion term, so can put a state that dispersion binds, as it does a large adsorbed molecule, far too high. The methods' agreement is therefore also counted without it."}, {"for": ["Ge(100)-(2×1), with one OH and one H on each dimer, and every OH on the same side of the row", "amorphous SiO₂ with 4.1 OH per nm²", "α-cristobalite SiO₂(101) with 4.9 NH₂ per nm²", "α-cristobalite SiO₂(101) with 4.9 single silanols per nm²", "β-Si₃N₄(0001) with 6.0 NH₂ and 6.0 NH per nm²"], "about": "Plane-wave PAW DFT on slabs in the DFT code, with no zero-point terms. A learned potential proposed the structures, r²SCAN+rVV10 converged them, and any other method is a single point on those. This sort of step missed our check against measurements. Against 4 measured apparent activation energies, of silanes with silica's OH and of water with Al–CH₃, with zero-point terms added, r²SCAN+rVV10 was off by 0.27 eV on average (31% of their mean size), and too low in 2. On the same structures the error was 0.26 eV (30%) in HSE06-D3(BJ), 0.28 eV (33%) in rev-vdW-DF2, 0.48 eV (56%) in RPBE. Of 5 differences over 0.3 eV between those cases, r²SCAN+rVV10 had the right sign in 3, and was off by 0.45 eV (55%) on average. One reference was measured in supercritical CO₂, and one is our slope through two measured rates. No barrier of a metal precursor, or on a nitride, was checked. As a rough test of energies, one molecule's ligand exchanges in r²SCAN+rVV10 released this share of a whole cycle's measured heat, which includes the film's condensation: 72% for Al₂O₃. RPBE has no dispersion term, so can put a state that dispersion binds, as it does a large adsorbed molecule, far too high. The methods' agreement is therefore also counted without it. A value “on a cluster” is a hybrid's on the slab, corrected to the named method on a cluster that is cut from it, and so isn't independent of that hybrid's."}, {"for": ["Si(100)-(2×1), with one H on each dimer atom", "Si₀.₅Ge₀.₅(100)-(2×1), with one H on each dimer atom"], "about": "Plane-wave PAW DFT on slabs in the DFT code, with no zero-point terms. A learned potential proposed the structures, r²SCAN+rVV10 converged them, and any other method is a single point on those. This sort of step hasn't been checked against measurements. Where 17 of our saddles' energies from the gas were set against experiments, mostly for small molecules on silicon and metals, r²SCAN+rVV10 was off by 0.38 eV on average (70% of their mean size), and too low in 16. On the same structures the error was 0.30 eV (55%) in rev-vdW-DF2, 0.28 eV (51%) in RPBE. RPBE has no dispersion term, so can put a state that dispersion binds, as it does a large adsorbed molecule, far too high. The methods' agreement is therefore also counted without it. A value “on a cluster” is a hybrid's on the slab, corrected to the named method on a cluster that is cut from it, and so isn't independent of that hybrid's."}], "members": [{"member": "AlN(10-10), with one NH₂ on each top Al and one H on each top N", "note": "Its own record lists a doubt.", "r²SCAN+rVV10": 1.16, "HSE06-D3(BJ)": 1.21, "rev-vdW-DF2": 1.1, "RPBE": 0.95, "ωB97M-V": 1.37}, {"member": "Ge(100)-(2×1), with one H on each dimer atom", "r²SCAN+rVV10": 0.94, "HSE06-D3(BJ)": 1.0, "rev-vdW-DF2": 0.89, "RPBE": 0.8, "ωB97M-V": 1.32}, {"member": "Ge(100)-(2×1), with one OH and one H on each dimer, and every OH on the same side of the row", "r²SCAN+rVV10": 0.94, "CCSD(T) on a cluster": 1.14, "HSE06-D3(BJ)": 0.96, "rev-vdW-DF2": 0.91, "RPBE": 0.7, "ωB97M-V": 1.14}, {"member": "Si(100)-(2×1), with one H on each dimer atom", "r²SCAN+rVV10": 1.08, "CCSD(T) on a cluster": 1.44, "HSE06-D3(BJ)": 1.13, "rev-vdW-DF2": 1.07, "RPBE": 0.99, "ωB97M-V": 1.48}, {"member": "Si₀.₅Ge₀.₅(100)-(2×1), with one H on each dimer atom", "r²SCAN+rVV10": 1.11, "CCSD(T) on a cluster": 1.46, "HSE06-D3(BJ)": 1.15, "rev-vdW-DF2": 1.1, "RPBE": 1.03, "ωB97M-V": 1.51}, {"member": "TiN(111), with a full layer of NH in the places of the next N", "r²SCAN+rVV10": 0.8, "rev-vdW-DF2": 0.79, "RPBE": 0.85}, {"member": "amorphous HfO₂ with 6.7 OH per nm²", "note": "It lies at whichever site of one amorphous patch its own search chose, so a difference from another member can be that of their sites.", "r²SCAN+rVV10": 0.73, "HSE06-D3(BJ)": 0.92, "rev-vdW-DF2": 0.75, "RPBE": 0.99, "ωB97M-V": 0.92}, {"member": "amorphous SiO₂ with 4.1 OH per nm²", "note": "Its own record lists a doubt. It lies at whichever site of one amorphous patch its own search chose, so a difference from another member can be that of their sites.", "r²SCAN+rVV10": 0.63, "CCSD(T) on a cluster": 0.82, "HSE06-D3(BJ)": 0.72, "rev-vdW-DF2": 0.62, "RPBE": 0.09, "ωB97M-V": 0.84}, {"member": "amorphous Ta₂O₅ with 4.7 OH per nm²", "note": "It lies at whichever site of one amorphous patch its own search chose, so a difference from another member can be that of their sites.", "r²SCAN+rVV10": 0.66, "HSE06-D3(BJ)": 0.69, "rev-vdW-DF2": 0.57, "RPBE": 0.45, "ωB97M-V": 0.93}, {"member": "chlorinated α-Al₂O₃(0001), with 5.1 terminal Cl and 5.1 bridging OH per nm²", "r²SCAN+rVV10": 1.21, "HSE06-D3(BJ)": 1.2, "rev-vdW-DF2": 1.22, "RPBE": 2.0, "ωB97M-V": 1.25}, {"member": "hydroxylated anatase TiO₂(001), with 4.7 terminal OH per nm²", "note": "Its own record lists a doubt.", "r²SCAN+rVV10": 0.73, "HSE06-D3(BJ)": 0.76, "rev-vdW-DF2": 0.73, "RPBE": 0.78, "ωB97M-V": 0.92}, {"member": "hydroxylated hexagonal La₂O₃(0001), with 10.0 OH per nm²", "note": "Its own record lists a doubt.", "r²SCAN+rVV10": 0.83, "HSE06-D3(BJ)": 0.89, "rev-vdW-DF2": 0.81, "RPBE": 0.79, "ωB97M-V": 0.93}, {"member": "hydroxylated monoclinic HfO₂(-111), with 2.3 terminal OH, 2.3 bridging OH and 2.3 H₂O per nm²", "note": "Its own record lists a doubt.", "r²SCAN+rVV10": 0.65, "HSE06-D3(BJ)": 0.67, "rev-vdW-DF2": 0.6, "RPBE": 0.73, "ωB97M-V": 0.84}, {"member": "hydroxylated monoclinic ZrO₂(-111), with 2.3 terminal OH, 2.3 bridging OH and 2.3 H₂O per nm²", "note": "Its own record lists a doubt.", "r²SCAN+rVV10": 0.6, "HSE06-D3(BJ)": 0.61, "rev-vdW-DF2": 0.58, "RPBE": 0.69, "ωB97M-V": 0.74}, {"member": "hydroxylated monoclinic ZrO₂(001), with 7.5 bridging OH per nm²", "r²SCAN+rVV10": 0.72, "HSE06-D3(BJ)": 0.8, "rev-vdW-DF2": 0.64, "RPBE": 0.6, "ωB97M-V": 0.91}, {"member": "hydroxylated wurtzite ZnO(0001), with 5.6 bridging OH per nm²", "note": "Its own record lists a doubt. Its barrier is out of a deeper well, in which a ligand has passed to the surface.", "r²SCAN+rVV10": 1.07, "HSE06-D3(BJ)": 1.16, "rev-vdW-DF2": 1.01, "RPBE": 1.14}, {"member": "hydroxylated wurtzite ZnO(10-10), with 3.0 terminal OH, 3.0 bridging OH and 3.0 H₂O per nm²", "r²SCAN+rVV10": 0.8, "HSE06-D3(BJ)": 0.91, "rev-vdW-DF2": 0.76, "RPBE": 0.97, "ωB97M-V": 1.01}, {"member": "hydroxylated α-Al₂O₃(0001), with 15.3 bridging OH per nm²", "r²SCAN+rVV10": 0.76, "HSE06-D3(BJ)": 0.83, "rev-vdW-DF2": 0.73, "RPBE": 0.84, "ωB97M-V": 0.92}, {"member": "hydroxylated β-Ga₂O₃(010), with 5.8 terminal OH and 5.8 bridging OH per nm²", "r²SCAN+rVV10": 0.66, "HSE06-D3(BJ)": 0.7, "rev-vdW-DF2": 0.63, "RPBE": 0.64, "ωB97M-V": 0.75}, {"member": "α-cristobalite SiO₂(101) with 4.9 NH₂ per nm²", "r²SCAN+rVV10": 1.29, "CCSD(T) on a cluster": 1.48, "HSE06-D3(BJ)": 1.37, "rev-vdW-DF2": 1.31, "RPBE": 1.48, "ωB97M-V": 1.45}, {"member": "α-cristobalite SiO₂(101) with 4.9 single silanols per nm²", "r²SCAN+rVV10": 0.57, "CCSD(T) on a cluster": 0.7, "HSE06-D3(BJ)": 0.57, "rev-vdW-DF2": 0.54, "RPBE": 0.57, "ωB97M-V": 0.68}, {"member": "β-Si₃N₄(0001) with 6.0 NH₂ and 6.0 NH per nm²", "r²SCAN+rVV10": 1.38, "CCSD(T) on a cluster": 1.58, "HSE06-D3(BJ)": 1.43, "rev-vdW-DF2": 1.3, "RPBE": 1.16, "ωB97M-V": 1.56}], "agreement": {"margin": 0.03, "all methods but RPBE and CCSD(T) on a cluster": {"on_each_member's_sign": {"agree": 22, "disagree": 0}, "on_each_pair's_order": {"agree": 183, "disagree": 11, "too_close_to_tell": 37}}, "all methods": {"on_each_member's_sign": {"agree": 22, "disagree": 0}, "on_each_pair's_order": {"agree": 155, "disagree": 42, "too_close_to_tell": 34}}, "rev-vdW-DF2 against r²SCAN+rVV10": {"on_each_member's_sign": {"agree": 22, "disagree": 0}, "on_each_pair's_order": {"agree": 201, "disagree": 0, "too_close_to_tell": 30}, "mean_difference": -0.03, "mean_absolute_difference_as_percent_of_the_mean_size": 3.9, "mean_absolute_difference_in_changes_between_members_as_percent_of_their_mean_size": 13.1}, "HSE06-D3(BJ) against r²SCAN+rVV10": {"on_each_member's_sign": {"agree": 21, "disagree": 0}, "on_each_pair's_order": {"agree": 188, "disagree": 0, "too_close_to_tell": 22}, "mean_difference": 0.0552, "mean_absolute_difference_as_percent_of_the_mean_size": 6.4, "mean_absolute_difference_in_changes_between_members_as_percent_of_their_mean_size": 16.7}, "ωB97M-V against r²SCAN+rVV10": {"on_each_member's_sign": {"agree": 20, "disagree": 0}, "on_each_pair's_order": {"agree": 155, "disagree": 7, "too_close_to_tell": 28}, "mean_difference": 0.201, "mean_absolute_difference_as_percent_of_the_mean_size": 23.0, "mean_absolute_difference_in_changes_between_members_as_percent_of_their_mean_size": 37.1}, "RPBE against r²SCAN+rVV10": {"on_each_member's_sign": {"agree": 22, "disagree": 0}, "on_each_pair's_order": {"agree": 172, "disagree": 28, "too_close_to_tell": 31}, "mean_difference": -0.00364, "mean_absolute_difference_as_percent_of_the_mean_size": 19.4, "mean_absolute_difference_in_changes_between_members_as_percent_of_their_mean_size": 94.2}, "CCSD(T) on a cluster against r²SCAN+rVV10": {"on_each_member's_sign": {"agree": 7, "disagree": 0}, "on_each_pair's_order": {"agree": 19, "disagree": 0, "too_close_to_tell": 2}, "mean_difference": 0.231, "mean_absolute_difference_as_percent_of_the_mean_size": 23.1, "mean_absolute_difference_in_changes_between_members_as_percent_of_their_mean_size": 26.0}}}, {"quantity": "the largest rise on the whole way from the reactants to the products, any desorption included, in eV", "methods_and_checks": [{"for": ["AlN(10-10), with one NH₂ on each top Al and one H on each top N", "TiN(111), with a full layer of NH in the places of the next N", "amorphous HfO₂ with 6.7 OH per nm²", "amorphous Ta₂O₅ with 4.7 OH per nm²", "chlorinated α-Al₂O₃(0001), with 5.1 terminal Cl and 5.1 bridging OH per nm²", "hydroxylated anatase TiO₂(001), with 4.7 terminal OH per nm²", "hydroxylated hexagonal La₂O₃(0001), with 10.0 OH per nm²", "hydroxylated monoclinic HfO₂(-111), with 2.3 terminal OH, 2.3 bridging OH and 2.3 H₂O per nm²", "hydroxylated monoclinic ZrO₂(-111), with 2.3 terminal OH, 2.3 bridging OH and 2.3 H₂O per nm²", "hydroxylated monoclinic ZrO₂(001), with 7.5 bridging OH per nm²", "hydroxylated wurtzite ZnO(0001), with 5.6 bridging OH per nm²", "hydroxylated wurtzite ZnO(10-10), with 3.0 terminal OH, 3.0 bridging OH and 3.0 H₂O per nm²", "hydroxylated α-Al₂O₃(0001), with 15.3 bridging OH per nm²", "hydroxylated β-Ga₂O₃(010), with 5.8 terminal OH and 5.8 bridging OH per nm²"], "about": "Plane-wave PAW DFT on slabs in the DFT code, with no zero-point terms. A learned potential proposed the structures, r²SCAN+rVV10 converged them, and any other method is a single point on those. This sort of step missed our check against measurements. Against 4 measured apparent activation energies, of silanes with silica's OH and of water with Al–CH₃, with zero-point terms added, r²SCAN+rVV10 was off by 0.27 eV on average (31% of their mean size), and too low in 2. On the same structures the error was 0.26 eV (30%) in HSE06-D3(BJ), 0.28 eV (33%) in rev-vdW-DF2, 0.48 eV (56%) in RPBE. Of 5 differences over 0.3 eV between those cases, r²SCAN+rVV10 had the right sign in 3, and was off by 0.45 eV (55%) on average. One reference was measured in supercritical CO₂, and one is our slope through two measured rates. No barrier of a metal precursor, or on a nitride, was checked. As a rough test of energies, one molecule's ligand exchanges in r²SCAN+rVV10 released this share of a whole cycle's measured heat, which includes the film's condensation: 72% for Al₂O₃. RPBE has no dispersion term, so can put a state that dispersion binds, as it does a large adsorbed molecule, far too high. The methods' agreement is therefore also counted without it."}, {"for": ["Ge(100)-(2×1), with one H on each dimer atom"], "about": "Plane-wave PAW DFT on slabs in the DFT code, with no zero-point terms. A learned potential proposed the structures, r²SCAN+rVV10 converged them, and any other method is a single point on those. This sort of step hasn't been checked against measurements. Where 17 of our saddles' energies from the gas were set against experiments, mostly for small molecules on silicon and metals, r²SCAN+rVV10 was off by 0.38 eV on average (70% of their mean size), and too low in 16. On the same structures the error was 0.30 eV (55%) in rev-vdW-DF2, 0.28 eV (51%) in RPBE. RPBE has no dispersion term, so can put a state that dispersion binds, as it does a large adsorbed molecule, far too high. The methods' agreement is therefore also counted without it."}, {"for": ["Ge(100)-(2×1), with one OH and one H on each dimer, and every OH on the same side of the row", "amorphous SiO₂ with 4.1 OH per nm²", "α-cristobalite SiO₂(101) with 4.9 NH₂ per nm²", "α-cristobalite SiO₂(101) with 4.9 single silanols per nm²", "β-Si₃N₄(0001) with 6.0 NH₂ and 6.0 NH per nm²"], "about": "Plane-wave PAW DFT on slabs in the DFT code, with no zero-point terms. A learned potential proposed the structures, r²SCAN+rVV10 converged them, and any other method is a single point on those. This sort of step missed our check against measurements. Against 4 measured apparent activation energies, of silanes with silica's OH and of water with Al–CH₃, with zero-point terms added, r²SCAN+rVV10 was off by 0.27 eV on average (31% of their mean size), and too low in 2. On the same structures the error was 0.26 eV (30%) in HSE06-D3(BJ), 0.28 eV (33%) in rev-vdW-DF2, 0.48 eV (56%) in RPBE. Of 5 differences over 0.3 eV between those cases, r²SCAN+rVV10 had the right sign in 3, and was off by 0.45 eV (55%) on average. One reference was measured in supercritical CO₂, and one is our slope through two measured rates. No barrier of a metal precursor, or on a nitride, was checked. As a rough test of energies, one molecule's ligand exchanges in r²SCAN+rVV10 released this share of a whole cycle's measured heat, which includes the film's condensation: 72% for Al₂O₃. RPBE has no dispersion term, so can put a state that dispersion binds, as it does a large adsorbed molecule, far too high. The methods' agreement is therefore also counted without it. A value “on a cluster” is a hybrid's on the slab, corrected to the named method on a cluster that is cut from it, and so isn't independent of that hybrid's."}, {"for": ["Si(100)-(2×1), with one H on each dimer atom", "Si₀.₅Ge₀.₅(100)-(2×1), with one H on each dimer atom"], "about": "Plane-wave PAW DFT on slabs in the DFT code, with no zero-point terms. A learned potential proposed the structures, r²SCAN+rVV10 converged them, and any other method is a single point on those. This sort of step hasn't been checked against measurements. Where 17 of our saddles' energies from the gas were set against experiments, mostly for small molecules on silicon and metals, r²SCAN+rVV10 was off by 0.38 eV on average (70% of their mean size), and too low in 16. On the same structures the error was 0.30 eV (55%) in rev-vdW-DF2, 0.28 eV (51%) in RPBE. RPBE has no dispersion term, so can put a state that dispersion binds, as it does a large adsorbed molecule, far too high. The methods' agreement is therefore also counted without it. A value “on a cluster” is a hybrid's on the slab, corrected to the named method on a cluster that is cut from it, and so isn't independent of that hybrid's."}], "members": [{"member": "AlN(10-10), with one NH₂ on each top Al and one H on each top N", "note": "Its own record lists a doubt.", "r²SCAN+rVV10": 1.16, "HSE06-D3(BJ)": 1.21, "rev-vdW-DF2": 1.1, "RPBE": 0.95, "ωB97M-V": 1.37}, {"member": "Ge(100)-(2×1), with one H on each dimer atom", "r²SCAN+rVV10": 0.94, "HSE06-D3(BJ)": 1.0, "rev-vdW-DF2": 0.89, "RPBE": 1.18, "ωB97M-V": 1.32}, {"member": "Ge(100)-(2×1), with one OH and one H on each dimer, and every OH on the same side of the row", "r²SCAN+rVV10": 0.94, "CCSD(T) on a cluster": 1.14, "HSE06-D3(BJ)": 0.96, "rev-vdW-DF2": 0.91, "RPBE": 0.7, "ωB97M-V": 1.14}, {"member": "Si(100)-(2×1), with one H on each dimer atom", "r²SCAN+rVV10": 1.08, "CCSD(T) on a cluster": 1.44, "HSE06-D3(BJ)": 1.13, "rev-vdW-DF2": 1.07, "RPBE": 1.43, "ωB97M-V": 1.48}, {"member": "Si₀.₅Ge₀.₅(100)-(2×1), with one H on each dimer atom", "r²SCAN+rVV10": 1.11, "CCSD(T) on a cluster": 1.46, "HSE06-D3(BJ)": 1.15, "rev-vdW-DF2": 1.1, "RPBE": 1.45, "ωB97M-V": 1.51}, {"member": "TiN(111), with a full layer of NH in the places of the next N", "r²SCAN+rVV10": 0.8, "rev-vdW-DF2": 0.79, "RPBE": 1.04}, {"member": "amorphous HfO₂ with 6.7 OH per nm²", "note": "It lies at whichever site of one amorphous patch its own search chose, so a difference from another member can be that of their sites.", "r²SCAN+rVV10": 0.73, "HSE06-D3(BJ)": 0.92, "rev-vdW-DF2": 0.75, "RPBE": 0.99, "ωB97M-V": 0.92}, {"member": "amorphous SiO₂ with 4.1 OH per nm²", "note": "Its own record lists a doubt. It lies at whichever site of one amorphous patch its own search chose, so a difference from another member can be that of their sites.", "r²SCAN+rVV10": 0.63, "CCSD(T) on a cluster": 0.82, "HSE06-D3(BJ)": 0.72, "rev-vdW-DF2": 0.62, "RPBE": 0.09, "ωB97M-V": 0.84}, {"member": "amorphous Ta₂O₅ with 4.7 OH per nm²", "note": "It lies at whichever site of one amorphous patch its own search chose, so a difference from another member can be that of their sites.", "r²SCAN+rVV10": 0.66, "HSE06-D3(BJ)": 0.69, "rev-vdW-DF2": 0.57, "RPBE": 0.45, "ωB97M-V": 0.93}, {"member": "chlorinated α-Al₂O₃(0001), with 5.1 terminal Cl and 5.1 bridging OH per nm²", "r²SCAN+rVV10": 1.21, "HSE06-D3(BJ)": 1.2, "rev-vdW-DF2": 1.22, "RPBE": 2.7, "ωB97M-V": 1.25}, {"member": "hydroxylated anatase TiO₂(001), with 4.7 terminal OH per nm²", "note": "Its own record lists a doubt.", "r²SCAN+rVV10": 0.73, "HSE06-D3(BJ)": 0.76, "rev-vdW-DF2": 0.73, "RPBE": 0.78, "ωB97M-V": 0.92}, {"member": "hydroxylated hexagonal La₂O₃(0001), with 10.0 OH per nm²", "note": "Its own record lists a doubt.", "r²SCAN+rVV10": 0.83, "HSE06-D3(BJ)": 0.89, "rev-vdW-DF2": 0.81, "RPBE": 0.79, "ωB97M-V": 0.93}, {"member": "hydroxylated monoclinic HfO₂(-111), with 2.3 terminal OH, 2.3 bridging OH and 2.3 H₂O per nm²", "note": "Its own record lists a doubt.", "r²SCAN+rVV10": 0.65, "HSE06-D3(BJ)": 0.67, "rev-vdW-DF2": 0.6, "RPBE": 0.73, "ωB97M-V": 0.84}, {"member": "hydroxylated monoclinic ZrO₂(-111), with 2.3 terminal OH, 2.3 bridging OH and 2.3 H₂O per nm²", "note": "Its own record lists a doubt.", "r²SCAN+rVV10": 0.6, "HSE06-D3(BJ)": 0.61, "rev-vdW-DF2": 0.58, "RPBE": 0.69, "ωB97M-V": 0.74}, {"member": "hydroxylated monoclinic ZrO₂(001), with 7.5 bridging OH per nm²", "r²SCAN+rVV10": 0.72, "HSE06-D3(BJ)": 0.8, "rev-vdW-DF2": 0.64, "RPBE": 0.6, "ωB97M-V": 0.91}, {"member": "hydroxylated wurtzite ZnO(0001), with 5.6 bridging OH per nm²", "note": "Its own record lists a doubt. Its barrier is out of a deeper well, in which a ligand has passed to the surface.", "r²SCAN+rVV10": 1.07, "HSE06-D3(BJ)": 1.16, "rev-vdW-DF2": 1.01, "RPBE": 1.14}, {"member": "hydroxylated wurtzite ZnO(10-10), with 3.0 terminal OH, 3.0 bridging OH and 3.0 H₂O per nm²", "r²SCAN+rVV10": 0.8, "HSE06-D3(BJ)": 0.91, "rev-vdW-DF2": 0.76, "RPBE": 0.97, "ωB97M-V": 1.01}, {"member": "hydroxylated α-Al₂O₃(0001), with 15.3 bridging OH per nm²", "r²SCAN+rVV10": 0.76, "HSE06-D3(BJ)": 0.83, "rev-vdW-DF2": 0.73, "RPBE": 0.84, "ωB97M-V": 0.92}, {"member": "hydroxylated β-Ga₂O₃(010), with 5.8 terminal OH and 5.8 bridging OH per nm²", "r²SCAN+rVV10": 0.66, "HSE06-D3(BJ)": 0.7, "rev-vdW-DF2": 0.63, "RPBE": 0.64, "ωB97M-V": 0.75}, {"member": "α-cristobalite SiO₂(101) with 4.9 NH₂ per nm²", "r²SCAN+rVV10": 1.29, "CCSD(T) on a cluster": 1.48, "HSE06-D3(BJ)": 1.37, "rev-vdW-DF2": 1.31, "RPBE": 1.48, "ωB97M-V": 1.45}, {"member": "α-cristobalite SiO₂(101) with 4.9 single silanols per nm²", "r²SCAN+rVV10": 0.57, "CCSD(T) on a cluster": 0.7, "HSE06-D3(BJ)": 0.57, "rev-vdW-DF2": 0.54, "RPBE": 0.57, "ωB97M-V": 0.68}, {"member": "β-Si₃N₄(0001) with 6.0 NH₂ and 6.0 NH per nm²", "r²SCAN+rVV10": 1.38, "CCSD(T) on a cluster": 1.58, "HSE06-D3(BJ)": 1.43, "rev-vdW-DF2": 1.3, "RPBE": 1.16, "ωB97M-V": 1.56}], "agreement": {"margin": 0.03, "all methods but RPBE and CCSD(T) on a cluster": {"on_each_member's_sign": {"agree": 22, "disagree": 0}, "on_each_pair's_order": {"agree": 183, "disagree": 11, "too_close_to_tell": 37}}, "all methods": {"on_each_member's_sign": {"agree": 22, "disagree": 0}, "on_each_pair's_order": {"agree": 159, "disagree": 40, "too_close_to_tell": 32}}, "rev-vdW-DF2 against r²SCAN+rVV10": {"on_each_member's_sign": {"agree": 22, "disagree": 0}, "on_each_pair's_order": {"agree": 201, "disagree": 0, "too_close_to_tell": 30}, "mean_difference": -0.03, "mean_absolute_difference_as_percent_of_the_mean_size": 3.9, "mean_absolute_difference_in_changes_between_members_as_percent_of_their_mean_size": 13.1}, "HSE06-D3(BJ) against r²SCAN+rVV10": {"on_each_member's_sign": {"agree": 21, "disagree": 0}, "on_each_pair's_order": {"agree": 188, "disagree": 0, "too_close_to_tell": 22}, "mean_difference": 0.0552, "mean_absolute_difference_as_percent_of_the_mean_size": 6.4, "mean_absolute_difference_in_changes_between_members_as_percent_of_their_mean_size": 16.7}, "ωB97M-V against r²SCAN+rVV10": {"on_each_member's_sign": {"agree": 20, "disagree": 0}, "on_each_pair's_order": {"agree": 155, "disagree": 7, "too_close_to_tell": 28}, "mean_difference": 0.201, "mean_absolute_difference_as_percent_of_the_mean_size": 23.0, "mean_absolute_difference_in_changes_between_members_as_percent_of_their_mean_size": 37.1}, "RPBE against r²SCAN+rVV10": {"on_each_member's_sign": {"agree": 22, "disagree": 0}, "on_each_pair's_order": {"agree": 176, "disagree": 27, "too_close_to_tell": 28}, "mean_difference": 0.0932, "mean_absolute_difference_as_percent_of_the_mean_size": 27.2, "mean_absolute_difference_in_changes_between_members_as_percent_of_their_mean_size": 131.6}, "CCSD(T) on a cluster against r²SCAN+rVV10": {"on_each_member's_sign": {"agree": 7, "disagree": 0}, "on_each_pair's_order": {"agree": 19, "disagree": 0, "too_close_to_tell": 2}, "mean_difference": 0.231, "mean_absolute_difference_as_percent_of_the_mean_size": 23.1, "mean_absolute_difference_in_changes_between_members_as_percent_of_their_mean_size": 26.0}}}, {"quantity": "the saddle's energy from the gas, in eV", "methods_and_checks": [{"for": ["AlN(10-10), with one NH₂ on each top Al and one H on each top N", "TiN(111), with a full layer of NH in the places of the next N", "amorphous HfO₂ with 6.7 OH per nm²", "amorphous Ta₂O₅ with 4.7 OH per nm²", "chlorinated α-Al₂O₃(0001), with 5.1 terminal Cl and 5.1 bridging OH per nm²", "hydroxylated anatase TiO₂(001), with 4.7 terminal OH per nm²", "hydroxylated hexagonal La₂O₃(0001), with 10.0 OH per nm²", "hydroxylated monoclinic HfO₂(-111), with 2.3 terminal OH, 2.3 bridging OH and 2.3 H₂O per nm²", "hydroxylated monoclinic ZrO₂(-111), with 2.3 terminal OH, 2.3 bridging OH and 2.3 H₂O per nm²", "hydroxylated monoclinic ZrO₂(001), with 7.5 bridging OH per nm²", "hydroxylated wurtzite ZnO(0001), with 5.6 bridging OH per nm²", "hydroxylated wurtzite ZnO(10-10), with 3.0 terminal OH, 3.0 bridging OH and 3.0 H₂O per nm²", "hydroxylated α-Al₂O₃(0001), with 15.3 bridging OH per nm²", "hydroxylated β-Ga₂O₃(010), with 5.8 terminal OH and 5.8 bridging OH per nm²"], "about": "Plane-wave PAW DFT on slabs in the DFT code, with no zero-point terms. A learned potential proposed the structures, r²SCAN+rVV10 converged them, and any other method is a single point on those. This sort of step missed our check against measurements. Against 4 measured apparent activation energies, of silanes with silica's OH and of water with Al–CH₃, with zero-point terms added, r²SCAN+rVV10 was off by 0.27 eV on average (31% of their mean size), and too low in 2. On the same structures the error was 0.26 eV (30%) in HSE06-D3(BJ), 0.28 eV (33%) in rev-vdW-DF2, 0.48 eV (56%) in RPBE. Of 5 differences over 0.3 eV between those cases, r²SCAN+rVV10 had the right sign in 3, and was off by 0.45 eV (55%) on average. One reference was measured in supercritical CO₂, and one is our slope through two measured rates. No barrier of a metal precursor, or on a nitride, was checked. As a rough test of energies, one molecule's ligand exchanges in r²SCAN+rVV10 released this share of a whole cycle's measured heat, which includes the film's condensation: 72% for Al₂O₃. RPBE has no dispersion term, so can put a state that dispersion binds, as it does a large adsorbed molecule, far too high. The methods' agreement is therefore also counted without it."}, {"for": ["Ge(100)-(2×1), with one H on each dimer atom"], "about": "Plane-wave PAW DFT on slabs in the DFT code, with no zero-point terms. A learned potential proposed the structures, r²SCAN+rVV10 converged them, and any other method is a single point on those. This sort of step hasn't been checked against measurements. Where 17 of our saddles' energies from the gas were set against experiments, mostly for small molecules on silicon and metals, r²SCAN+rVV10 was off by 0.38 eV on average (70% of their mean size), and too low in 16. On the same structures the error was 0.30 eV (55%) in rev-vdW-DF2, 0.28 eV (51%) in RPBE. RPBE has no dispersion term, so can put a state that dispersion binds, as it does a large adsorbed molecule, far too high. The methods' agreement is therefore also counted without it."}, {"for": ["Ge(100)-(2×1), with one OH and one H on each dimer, and every OH on the same side of the row", "amorphous SiO₂ with 4.1 OH per nm²", "α-cristobalite SiO₂(101) with 4.9 NH₂ per nm²", "α-cristobalite SiO₂(101) with 4.9 single silanols per nm²", "β-Si₃N₄(0001) with 6.0 NH₂ and 6.0 NH per nm²"], "about": "Plane-wave PAW DFT on slabs in the DFT code, with no zero-point terms. A learned potential proposed the structures, r²SCAN+rVV10 converged them, and any other method is a single point on those. This sort of step missed our check against measurements. Against 4 measured apparent activation energies, of silanes with silica's OH and of water with Al–CH₃, with zero-point terms added, r²SCAN+rVV10 was off by 0.27 eV on average (31% of their mean size), and too low in 2. On the same structures the error was 0.26 eV (30%) in HSE06-D3(BJ), 0.28 eV (33%) in rev-vdW-DF2, 0.48 eV (56%) in RPBE. Of 5 differences over 0.3 eV between those cases, r²SCAN+rVV10 had the right sign in 3, and was off by 0.45 eV (55%) on average. One reference was measured in supercritical CO₂, and one is our slope through two measured rates. No barrier of a metal precursor, or on a nitride, was checked. As a rough test of energies, one molecule's ligand exchanges in r²SCAN+rVV10 released this share of a whole cycle's measured heat, which includes the film's condensation: 72% for Al₂O₃. RPBE has no dispersion term, so can put a state that dispersion binds, as it does a large adsorbed molecule, far too high. The methods' agreement is therefore also counted without it. A value “on a cluster” is a hybrid's on the slab, corrected to the named method on a cluster that is cut from it, and so isn't independent of that hybrid's."}, {"for": ["Si(100)-(2×1), with one H on each dimer atom", "Si₀.₅Ge₀.₅(100)-(2×1), with one H on each dimer atom"], "about": "Plane-wave PAW DFT on slabs in the DFT code, with no zero-point terms. A learned potential proposed the structures, r²SCAN+rVV10 converged them, and any other method is a single point on those. This sort of step hasn't been checked against measurements. Where 17 of our saddles' energies from the gas were set against experiments, mostly for small molecules on silicon and metals, r²SCAN+rVV10 was off by 0.38 eV on average (70% of their mean size), and too low in 16. On the same structures the error was 0.30 eV (55%) in rev-vdW-DF2, 0.28 eV (51%) in RPBE. RPBE has no dispersion term, so can put a state that dispersion binds, as it does a large adsorbed molecule, far too high. The methods' agreement is therefore also counted without it. A value “on a cluster” is a hybrid's on the slab, corrected to the named method on a cluster that is cut from it, and so isn't independent of that hybrid's."}], "members": [{"member": "AlN(10-10), with one NH₂ on each top Al and one H on each top N", "note": "Its own record lists a doubt.", "r²SCAN+rVV10": -0.62, "HSE06-D3(BJ)": -0.65, "rev-vdW-DF2": -0.4, "RPBE": 0.79, "ωB97M-V": -0.41}, {"member": "Ge(100)-(2×1), with one H on each dimer atom", "r²SCAN+rVV10": 0.32, "HSE06-D3(BJ)": 0.25, "rev-vdW-DF2": 0.35, "RPBE": 1.18, "ωB97M-V": 0.64}, {"member": "Ge(100)-(2×1), with one OH and one H on each dimer, and every OH on the same side of the row", "r²SCAN+rVV10": -1.0, "CCSD(T) on a cluster": -0.82, "HSE06-D3(BJ)": -0.98, "rev-vdW-DF2": -0.82, "RPBE": 0.35, "ωB97M-V": -0.83}, {"member": "Si(100)-(2×1), with one H on each dimer atom", "r²SCAN+rVV10": 0.53, "CCSD(T) on a cluster": 0.83, "HSE06-D3(BJ)": 0.46, "rev-vdW-DF2": 0.57, "RPBE": 1.43, "ωB97M-V": 0.84}, {"member": "Si₀.₅Ge₀.₅(100)-(2×1), with one H on each dimer atom", "r²SCAN+rVV10": 0.52, "CCSD(T) on a cluster": 0.82, "HSE06-D3(BJ)": 0.44, "rev-vdW-DF2": 0.58, "RPBE": 1.45, "ωB97M-V": 0.84}, {"member": "TiN(111), with a full layer of NH in the places of the next N", "r²SCAN+rVV10": -0.58, "rev-vdW-DF2": -0.37, "RPBE": 1.04}, {"member": "amorphous HfO₂ with 6.7 OH per nm²", "note": "It lies at whichever site of one amorphous patch its own search chose, so a difference from another member can be that of their sites.", "r²SCAN+rVV10": -1.82, "HSE06-D3(BJ)": -1.75, "rev-vdW-DF2": -1.44, "RPBE": 0.49, "ωB97M-V": -1.67}, {"member": "amorphous SiO₂ with 4.1 OH per nm²", "note": "Its own record lists a doubt. It lies at whichever site of one amorphous patch its own search chose, so a difference from another member can be that of their sites.", "r²SCAN+rVV10": -1.2, "CCSD(T) on a cluster": -0.92, "HSE06-D3(BJ)": -1.1, "rev-vdW-DF2": -1.0, "RPBE": 0.0, "ωB97M-V": -0.91}, {"member": "amorphous Ta₂O₅ with 4.7 OH per nm²", "note": "It lies at whichever site of one amorphous patch its own search chose, so a difference from another member can be that of their sites.", "r²SCAN+rVV10": -1.91, "HSE06-D3(BJ)": -1.88, "rev-vdW-DF2": -1.68, "RPBE": -0.55, "ωB97M-V": -1.68}, {"member": "chlorinated α-Al₂O₃(0001), with 5.1 terminal Cl and 5.1 bridging OH per nm²", "r²SCAN+rVV10": -0.18, "HSE06-D3(BJ)": -0.23, "rev-vdW-DF2": 0.08, "RPBE": 2.7, "ωB97M-V": -0.21}, {"member": "hydroxylated anatase TiO₂(001), with 4.7 terminal OH per nm²", "note": "Its own record lists a doubt.", "r²SCAN+rVV10": -1.61, "HSE06-D3(BJ)": -1.49, "rev-vdW-DF2": -1.13, "RPBE": 0.79, "ωB97M-V": -1.4}, {"member": "hydroxylated hexagonal La₂O₃(0001), with 10.0 OH per nm²", "note": "Its own record lists a doubt.", "r²SCAN+rVV10": -2.13, "HSE06-D3(BJ)": -2.24, "rev-vdW-DF2": -1.74, "RPBE": -0.26, "ωB97M-V": -2.02}, {"member": "hydroxylated monoclinic HfO₂(-111), with 2.3 terminal OH, 2.3 bridging OH and 2.3 H₂O per nm²", "note": "Its own record lists a doubt.", "r²SCAN+rVV10": -1.88, "HSE06-D3(BJ)": -1.87, "rev-vdW-DF2": -1.47, "RPBE": 0.29, "ωB97M-V": -1.73}, {"member": "hydroxylated monoclinic ZrO₂(-111), with 2.3 terminal OH, 2.3 bridging OH and 2.3 H₂O per nm²", "note": "Its own record lists a doubt.", "r²SCAN+rVV10": -1.92, "HSE06-D3(BJ)": -1.94, "rev-vdW-DF2": -1.5, "RPBE": 0.2, "ωB97M-V": -1.84}, {"member": "hydroxylated monoclinic ZrO₂(001), with 7.5 bridging OH per nm²", "r²SCAN+rVV10": -2.0, "HSE06-D3(BJ)": -2.05, "rev-vdW-DF2": -1.67, "RPBE": -0.04, "ωB97M-V": -1.89}, {"member": "hydroxylated wurtzite ZnO(0001), with 5.6 bridging OH per nm²", "note": "Its own record lists a doubt. Its barrier is out of a deeper well, in which a ligand has passed to the surface.", "r²SCAN+rVV10": -2.4, "HSE06-D3(BJ)": -2.4, "rev-vdW-DF2": -1.82, "RPBE": -0.06}, {"member": "hydroxylated wurtzite ZnO(10-10), with 3.0 terminal OH, 3.0 bridging OH and 3.0 H₂O per nm²", "r²SCAN+rVV10": -1.43, "HSE06-D3(BJ)": -1.26, "rev-vdW-DF2": -1.07, "RPBE": 0.41, "ωB97M-V": -1.15}, {"member": "hydroxylated α-Al₂O₃(0001), with 15.3 bridging OH per nm²", "r²SCAN+rVV10": -1.47, "HSE06-D3(BJ)": -1.5, "rev-vdW-DF2": -1.26, "RPBE": 0.23, "ωB97M-V": -1.32}, {"member": "hydroxylated β-Ga₂O₃(010), with 5.8 terminal OH and 5.8 bridging OH per nm²", "r²SCAN+rVV10": -1.56, "HSE06-D3(BJ)": -1.46, "rev-vdW-DF2": -1.24, "RPBE": 0.18, "ωB97M-V": -1.4}, {"member": "α-cristobalite SiO₂(101) with 4.9 NH₂ per nm²", "r²SCAN+rVV10": -0.37, "CCSD(T) on a cluster": -0.16, "HSE06-D3(BJ)": -0.34, "rev-vdW-DF2": -0.15, "RPBE": 1.01, "ωB97M-V": -0.17}, {"member": "α-cristobalite SiO₂(101) with 4.9 single silanols per nm²", "r²SCAN+rVV10": -1.08, "CCSD(T) on a cluster": -0.89, "HSE06-D3(BJ)": -1.05, "rev-vdW-DF2": -0.9, "RPBE": 0.16, "ωB97M-V": -0.9}, {"member": "β-Si₃N₄(0001) with 6.0 NH₂ and 6.0 NH per nm²", "r²SCAN+rVV10": -0.46, "CCSD(T) on a cluster": -0.26, "HSE06-D3(BJ)": -0.46, "rev-vdW-DF2": -0.28, "RPBE": 0.75, "ωB97M-V": -0.26}], "agreement": {"margin": 0.03, "all methods but RPBE and CCSD(T) on a cluster": {"on_each_member's_sign": {"agree": 21, "disagree": 1}, "on_each_pair's_order": {"agree": 218, "disagree": 6, "too_close_to_tell": 7}}, "all methods": {"on_each_member's_sign": {"agree": 7, "disagree": 14, "too_close_to_tell": 1}, "on_each_pair's_order": {"agree": 181, "disagree": 38, "too_close_to_tell": 12}}, "rev-vdW-DF2 against r²SCAN+rVV10": {"on_each_member's_sign": {"agree": 21, "disagree": 1}, "on_each_pair's_order": {"agree": 221, "disagree": 2, "too_close_to_tell": 8}, "mean_difference": 0.268, "mean_absolute_difference_as_percent_of_the_mean_size": 21.8, "mean_absolute_difference_in_changes_between_members_as_percent_of_their_mean_size": 15.9}, "HSE06-D3(BJ) against r²SCAN+rVV10": {"on_each_member's_sign": {"agree": 21, "disagree": 0}, "on_each_pair's_order": {"agree": 204, "disagree": 1, "too_close_to_tell": 5}, "mean_difference": 0.0081, "mean_absolute_difference_as_percent_of_the_mean_size": 4.5, "mean_absolute_difference_in_changes_between_members_as_percent_of_their_mean_size": 8.1}, "ωB97M-V against r²SCAN+rVV10": {"on_each_member's_sign": {"agree": 20, "disagree": 0}, "on_each_pair's_order": {"agree": 183, "disagree": 1, "too_close_to_tell": 6}, "mean_difference": 0.19, "mean_absolute_difference_as_percent_of_the_mean_size": 16.1, "mean_absolute_difference_in_changes_between_members_as_percent_of_their_mean_size": 10.0}, "RPBE against r²SCAN+rVV10": {"on_each_member's_sign": {"agree": 7, "disagree": 14, "too_close_to_tell": 1}, "on_each_pair's_order": {"agree": 188, "disagree": 34, "too_close_to_tell": 9}, "mean_difference": 1.67, "mean_absolute_difference_as_percent_of_the_mean_size": 136.3, "mean_absolute_difference_in_changes_between_members_as_percent_of_their_mean_size": 62.1}, "CCSD(T) on a cluster against r²SCAN+rVV10": {"on_each_member's_sign": {"agree": 7, "disagree": 0}, "on_each_pair's_order": {"agree": 19, "disagree": 0, "too_close_to_tell": 2}, "mean_difference": 0.237, "mean_absolute_difference_as_percent_of_the_mean_size": 32.2, "mean_absolute_difference_in_changes_between_members_as_percent_of_their_mean_size": 7.3}}}, {"quantity": "the adsorption energy, in eV", "methods_and_checks": [{"for": ["AlN(10-10), with one NH₂ on each top Al and one H on each top N", "TiN(111), with a full layer of NH in the places of the next N", "amorphous HfO₂ with 6.7 OH per nm²", "amorphous Ta₂O₅ with 4.7 OH per nm²", "chlorinated α-Al₂O₃(0001), with 5.1 terminal Cl and 5.1 bridging OH per nm²", "hydroxylated anatase TiO₂(001), with 4.7 terminal OH per nm²", "hydroxylated hexagonal La₂O₃(0001), with 10.0 OH per nm²", "hydroxylated monoclinic HfO₂(-111), with 2.3 terminal OH, 2.3 bridging OH and 2.3 H₂O per nm²", "hydroxylated monoclinic ZrO₂(-111), with 2.3 terminal OH, 2.3 bridging OH and 2.3 H₂O per nm²", "hydroxylated monoclinic ZrO₂(001), with 7.5 bridging OH per nm²", "hydroxylated wurtzite ZnO(0001), with 5.6 bridging OH per nm²", "hydroxylated wurtzite ZnO(10-10), with 3.0 terminal OH, 3.0 bridging OH and 3.0 H₂O per nm²", "hydroxylated α-Al₂O₃(0001), with 15.3 bridging OH per nm²", "hydroxylated β-Ga₂O₃(010), with 5.8 terminal OH and 5.8 bridging OH per nm²"], "about": "Plane-wave PAW DFT on slabs in the DFT code, with no zero-point terms. A learned potential proposed the structures, r²SCAN+rVV10 converged them, and any other method is a single point on those. This sort of step missed our check against measurements. Against 4 measured apparent activation energies, of silanes with silica's OH and of water with Al–CH₃, with zero-point terms added, r²SCAN+rVV10 was off by 0.27 eV on average (31% of their mean size), and too low in 2. On the same structures the error was 0.26 eV (30%) in HSE06-D3(BJ), 0.28 eV (33%) in rev-vdW-DF2, 0.48 eV (56%) in RPBE. Of 5 differences over 0.3 eV between those cases, r²SCAN+rVV10 had the right sign in 3, and was off by 0.45 eV (55%) on average. One reference was measured in supercritical CO₂, and one is our slope through two measured rates. No barrier of a metal precursor, or on a nitride, was checked. As a rough test of energies, one molecule's ligand exchanges in r²SCAN+rVV10 released this share of a whole cycle's measured heat, which includes the film's condensation: 72% for Al₂O₃. RPBE has no dispersion term, so can put a state that dispersion binds, as it does a large adsorbed molecule, far too high. The methods' agreement is therefore also counted without it."}, {"for": ["Ge(100)-(2×1), with one H on each dimer atom"], "about": "Plane-wave PAW DFT on slabs in the DFT code, with no zero-point terms. A learned potential proposed the structures, r²SCAN+rVV10 converged them, and any other method is a single point on those. This sort of step hasn't been checked against measurements. Where 17 of our saddles' energies from the gas were set against experiments, mostly for small molecules on silicon and metals, r²SCAN+rVV10 was off by 0.38 eV on average (70% of their mean size), and too low in 16. On the same structures the error was 0.30 eV (55%) in rev-vdW-DF2, 0.28 eV (51%) in RPBE. RPBE has no dispersion term, so can put a state that dispersion binds, as it does a large adsorbed molecule, far too high. The methods' agreement is therefore also counted without it."}, {"for": ["Ge(100)-(2×1), with one OH and one H on each dimer, and every OH on the same side of the row", "amorphous SiO₂ with 4.1 OH per nm²", "α-cristobalite SiO₂(101) with 4.9 NH₂ per nm²", "α-cristobalite SiO₂(101) with 4.9 single silanols per nm²", "β-Si₃N₄(0001) with 6.0 NH₂ and 6.0 NH per nm²"], "about": "Plane-wave PAW DFT on slabs in the DFT code, with no zero-point terms. A learned potential proposed the structures, r²SCAN+rVV10 converged them, and any other method is a single point on those. This sort of step missed our check against measurements. Against 4 measured apparent activation energies, of silanes with silica's OH and of water with Al–CH₃, with zero-point terms added, r²SCAN+rVV10 was off by 0.27 eV on average (31% of their mean size), and too low in 2. On the same structures the error was 0.26 eV (30%) in HSE06-D3(BJ), 0.28 eV (33%) in rev-vdW-DF2, 0.48 eV (56%) in RPBE. Of 5 differences over 0.3 eV between those cases, r²SCAN+rVV10 had the right sign in 3, and was off by 0.45 eV (55%) on average. One reference was measured in supercritical CO₂, and one is our slope through two measured rates. No barrier of a metal precursor, or on a nitride, was checked. As a rough test of energies, one molecule's ligand exchanges in r²SCAN+rVV10 released this share of a whole cycle's measured heat, which includes the film's condensation: 72% for Al₂O₃. RPBE has no dispersion term, so can put a state that dispersion binds, as it does a large adsorbed molecule, far too high. The methods' agreement is therefore also counted without it. A value “on a cluster” is a hybrid's on the slab, corrected to the named method on a cluster that is cut from it, and so isn't independent of that hybrid's."}, {"for": ["Si(100)-(2×1), with one H on each dimer atom", "Si₀.₅Ge₀.₅(100)-(2×1), with one H on each dimer atom"], "about": "Plane-wave PAW DFT on slabs in the DFT code, with no zero-point terms. A learned potential proposed the structures, r²SCAN+rVV10 converged them, and any other method is a single point on those. This sort of step hasn't been checked against measurements. Where 17 of our saddles' energies from the gas were set against experiments, mostly for small molecules on silicon and metals, r²SCAN+rVV10 was off by 0.38 eV on average (70% of their mean size), and too low in 16. On the same structures the error was 0.30 eV (55%) in rev-vdW-DF2, 0.28 eV (51%) in RPBE. RPBE has no dispersion term, so can put a state that dispersion binds, as it does a large adsorbed molecule, far too high. The methods' agreement is therefore also counted without it. A value “on a cluster” is a hybrid's on the slab, corrected to the named method on a cluster that is cut from it, and so isn't independent of that hybrid's."}], "members": [{"member": "AlN(10-10), with one NH₂ on each top Al and one H on each top N", "note": "Its own record lists a doubt.", "r²SCAN+rVV10": -1.78, "HSE06-D3(BJ)": -1.85, "rev-vdW-DF2": -1.5, "RPBE": -0.16, "ωB97M-V": -1.78}, {"member": "Ge(100)-(2×1), with one H on each dimer atom", "r²SCAN+rVV10": -0.62, "HSE06-D3(BJ)": -0.76, "rev-vdW-DF2": -0.54, "RPBE": 0.38, "ωB97M-V": -0.68}, {"member": "Ge(100)-(2×1), with one OH and one H on each dimer, and every OH on the same side of the row", "r²SCAN+rVV10": -1.94, "CCSD(T) on a cluster": -1.96, "HSE06-D3(BJ)": -1.94, "rev-vdW-DF2": -1.73, "RPBE": -0.35, "ωB97M-V": -1.97}, {"member": "Si(100)-(2×1), with one H on each dimer atom", "r²SCAN+rVV10": -0.55, "CCSD(T) on a cluster": -0.61, "HSE06-D3(BJ)": -0.67, "rev-vdW-DF2": -0.5, "RPBE": 0.44, "ωB97M-V": -0.63}, {"member": "Si₀.₅Ge₀.₅(100)-(2×1), with one H on each dimer atom", "r²SCAN+rVV10": -0.59, "CCSD(T) on a cluster": -0.64, "HSE06-D3(BJ)": -0.71, "rev-vdW-DF2": -0.52, "RPBE": 0.42, "ωB97M-V": -0.66}, {"member": "TiN(111), with a full layer of NH in the places of the next N", "r²SCAN+rVV10": -1.39, "rev-vdW-DF2": -1.16, "RPBE": 0.19}, {"member": "amorphous HfO₂ with 6.7 OH per nm²", "note": "It lies at whichever site of one amorphous patch its own search chose, so a difference from another member can be that of their sites.", "r²SCAN+rVV10": -2.55, "HSE06-D3(BJ)": -2.67, "rev-vdW-DF2": -2.18, "RPBE": -0.49, "ωB97M-V": -2.59}, {"member": "amorphous SiO₂ with 4.1 OH per nm²", "note": "Its own record lists a doubt. It lies at whichever site of one amorphous patch its own search chose, so a difference from another member can be that of their sites.", "r²SCAN+rVV10": -1.82, "CCSD(T) on a cluster": -1.74, "HSE06-D3(BJ)": -1.82, "rev-vdW-DF2": -1.62, "RPBE": -0.09, "ωB97M-V": -1.75}, {"member": "amorphous Ta₂O₅ with 4.7 OH per nm²", "note": "It lies at whichever site of one amorphous patch its own search chose, so a difference from another member can be that of their sites.", "r²SCAN+rVV10": -2.57, "HSE06-D3(BJ)": -2.57, "rev-vdW-DF2": -2.26, "RPBE": -1.0, "ωB97M-V": -2.61}, {"member": "chlorinated α-Al₂O₃(0001), with 5.1 terminal Cl and 5.1 bridging OH per nm²", "note": "In its adsorbed state a bond of the surface's own has already changed.", "r²SCAN+rVV10": -1.4, "HSE06-D3(BJ)": -1.43, "rev-vdW-DF2": -1.14, "RPBE": 0.7, "ωB97M-V": -1.47}, {"member": "hydroxylated anatase TiO₂(001), with 4.7 terminal OH per nm²", "note": "Its own record lists a doubt.", "r²SCAN+rVV10": -2.35, "HSE06-D3(BJ)": -2.26, "rev-vdW-DF2": -1.86, "RPBE": 0.01, "ωB97M-V": -2.32}, {"member": "hydroxylated hexagonal La₂O₃(0001), with 10.0 OH per nm²", "note": "Its own record lists a doubt.", "r²SCAN+rVV10": -2.96, "HSE06-D3(BJ)": -3.14, "rev-vdW-DF2": -2.56, "RPBE": -1.05, "ωB97M-V": -2.95}, {"member": "hydroxylated monoclinic HfO₂(-111), with 2.3 terminal OH, 2.3 bridging OH and 2.3 H₂O per nm²", "note": "Its own record lists a doubt. In its adsorbed state a bond of the surface's own has already changed.", "r²SCAN+rVV10": -2.53, "HSE06-D3(BJ)": -2.54, "rev-vdW-DF2": -2.06, "RPBE": -0.45, "ωB97M-V": -2.57}, {"member": "hydroxylated monoclinic ZrO₂(-111), with 2.3 terminal OH, 2.3 bridging OH and 2.3 H₂O per nm²", "note": "Its own record lists a doubt. In its adsorbed state a bond of the surface's own has already changed.", "r²SCAN+rVV10": -2.51, "HSE06-D3(BJ)": -2.56, "rev-vdW-DF2": -2.08, "RPBE": -0.49, "ωB97M-V": -2.57}, {"member": "hydroxylated monoclinic ZrO₂(001), with 7.5 bridging OH per nm²", "r²SCAN+rVV10": -2.73, "HSE06-D3(BJ)": -2.84, "rev-vdW-DF2": -2.32, "RPBE": -0.64, "ωB97M-V": -2.8}, {"member": "hydroxylated wurtzite ZnO(0001), with 5.6 bridging OH per nm²", "note": "Its own record lists a doubt. In its adsorbed state a bond of the surface's own has already changed. Its barrier is out of a deeper well, in which a ligand has passed to the surface.", "r²SCAN+rVV10": -3.06, "HSE06-D3(BJ)": -3.17, "rev-vdW-DF2": -2.66, "RPBE": -1.2}, {"member": "hydroxylated wurtzite ZnO(10-10), with 3.0 terminal OH, 3.0 bridging OH and 3.0 H₂O per nm²", "r²SCAN+rVV10": -2.22, "HSE06-D3(BJ)": -2.17, "rev-vdW-DF2": -1.84, "RPBE": -0.56, "ωB97M-V": -2.16}, {"member": "hydroxylated α-Al₂O₃(0001), with 15.3 bridging OH per nm²", "r²SCAN+rVV10": -2.24, "HSE06-D3(BJ)": -2.33, "rev-vdW-DF2": -1.99, "RPBE": -0.61, "ωB97M-V": -2.24}, {"member": "hydroxylated β-Ga₂O₃(010), with 5.8 terminal OH and 5.8 bridging OH per nm²", "r²SCAN+rVV10": -2.22, "HSE06-D3(BJ)": -2.16, "rev-vdW-DF2": -1.87, "RPBE": -0.46, "ωB97M-V": -2.14}, {"member": "α-cristobalite SiO₂(101) with 4.9 NH₂ per nm²", "r²SCAN+rVV10": -1.66, "CCSD(T) on a cluster": -1.64, "HSE06-D3(BJ)": -1.7, "rev-vdW-DF2": -1.46, "RPBE": -0.47, "ωB97M-V": -1.62}, {"member": "α-cristobalite SiO₂(101) with 4.9 single silanols per nm²", "r²SCAN+rVV10": -1.65, "CCSD(T) on a cluster": -1.58, "HSE06-D3(BJ)": -1.63, "rev-vdW-DF2": -1.44, "RPBE": -0.42, "ωB97M-V": -1.59}, {"member": "β-Si₃N₄(0001) with 6.0 NH₂ and 6.0 NH per nm²", "r²SCAN+rVV10": -1.84, "CCSD(T) on a cluster": -1.84, "HSE06-D3(BJ)": -1.89, "rev-vdW-DF2": -1.58, "RPBE": -0.41, "ωB97M-V": -1.83}], "agreement": {"margin": 0.03, "all methods but RPBE and CCSD(T) on a cluster": {"on_each_member's_sign": {"agree": 22, "disagree": 0}, "on_each_pair's_order": {"agree": 212, "disagree": 3, "too_close_to_tell": 16}}, "all methods": {"on_each_member's_sign": {"agree": 16, "disagree": 5, "too_close_to_tell": 1}, "on_each_pair's_order": {"agree": 178, "disagree": 30, "too_close_to_tell": 23}}, "rev-vdW-DF2 against r²SCAN+rVV10": {"on_each_member's_sign": {"agree": 22, "disagree": 0}, "on_each_pair's_order": {"agree": 217, "disagree": 1, "too_close_to_tell": 13}, "mean_difference": 0.287, "mean_absolute_difference_as_percent_of_the_mean_size": 14.6, "mean_absolute_difference_in_changes_between_members_as_percent_of_their_mean_size": 17.7}, "HSE06-D3(BJ) against r²SCAN+rVV10": {"on_each_member's_sign": {"agree": 21, "disagree": 0}, "on_each_pair's_order": {"agree": 196, "disagree": 1, "too_close_to_tell": 13}, "mean_difference": -0.0486, "mean_absolute_difference_as_percent_of_the_mean_size": 3.5, "mean_absolute_difference_in_changes_between_members_as_percent_of_their_mean_size": 10.2}, "ωB97M-V against r²SCAN+rVV10": {"on_each_member's_sign": {"agree": 20, "disagree": 0}, "on_each_pair's_order": {"agree": 178, "disagree": 0, "too_close_to_tell": 12}, "mean_difference": -0.01, "mean_absolute_difference_as_percent_of_the_mean_size": 2.4, "mean_absolute_difference_in_changes_between_members_as_percent_of_their_mean_size": 7.8}, "RPBE against r²SCAN+rVV10": {"on_each_member's_sign": {"agree": 16, "disagree": 5, "too_close_to_tell": 1}, "on_each_pair's_order": {"agree": 181, "disagree": 28, "too_close_to_tell": 22}, "mean_difference": 1.66, "mean_absolute_difference_as_percent_of_the_mean_size": 84.5, "mean_absolute_difference_in_changes_between_members_as_percent_of_their_mean_size": 54.9}, "CCSD(T) on a cluster against r²SCAN+rVV10": {"on_each_member's_sign": {"agree": 7, "disagree": 0}, "on_each_pair's_order": {"agree": 18, "disagree": 0, "too_close_to_tell": 3}, "mean_difference": 0.00571, "mean_absolute_difference_as_percent_of_the_mean_size": 3.0, "mean_absolute_difference_in_changes_between_members_as_percent_of_their_mean_size": 10.2}}}, {"quantity": "the reaction energy, in eV", "methods_and_checks": [{"for": ["AlN(10-10), with one NH₂ on each top Al and one H on each top N", "TiN(111), with a full layer of NH in the places of the next N", "amorphous HfO₂ with 6.7 OH per nm²", "amorphous Ta₂O₅ with 4.7 OH per nm²", "chlorinated α-Al₂O₃(0001), with 5.1 terminal Cl and 5.1 bridging OH per nm²", "hydroxylated anatase TiO₂(001), with 4.7 terminal OH per nm²", "hydroxylated hexagonal La₂O₃(0001), with 10.0 OH per nm²", "hydroxylated monoclinic HfO₂(-111), with 2.3 terminal OH, 2.3 bridging OH and 2.3 H₂O per nm²", "hydroxylated monoclinic ZrO₂(-111), with 2.3 terminal OH, 2.3 bridging OH and 2.3 H₂O per nm²", "hydroxylated monoclinic ZrO₂(001), with 7.5 bridging OH per nm²", "hydroxylated wurtzite ZnO(0001), with 5.6 bridging OH per nm²", "hydroxylated wurtzite ZnO(10-10), with 3.0 terminal OH, 3.0 bridging OH and 3.0 H₂O per nm²", "hydroxylated α-Al₂O₃(0001), with 15.3 bridging OH per nm²", "hydroxylated β-Ga₂O₃(010), with 5.8 terminal OH and 5.8 bridging OH per nm²"], "about": "Plane-wave PAW DFT on slabs in the DFT code, with no zero-point terms. A learned potential proposed the structures, r²SCAN+rVV10 converged them, and any other method is a single point on those. This sort of step missed our check against measurements. Against 4 measured apparent activation energies, of silanes with silica's OH and of water with Al–CH₃, with zero-point terms added, r²SCAN+rVV10 was off by 0.27 eV on average (31% of their mean size), and too low in 2. On the same structures the error was 0.26 eV (30%) in HSE06-D3(BJ), 0.28 eV (33%) in rev-vdW-DF2, 0.48 eV (56%) in RPBE. Of 5 differences over 0.3 eV between those cases, r²SCAN+rVV10 had the right sign in 3, and was off by 0.45 eV (55%) on average. One reference was measured in supercritical CO₂, and one is our slope through two measured rates. No barrier of a metal precursor, or on a nitride, was checked. As a rough test of energies, one molecule's ligand exchanges in r²SCAN+rVV10 released this share of a whole cycle's measured heat, which includes the film's condensation: 72% for Al₂O₃. RPBE has no dispersion term, so can put a state that dispersion binds, as it does a large adsorbed molecule, far too high. The methods' agreement is therefore also counted without it."}, {"for": ["Ge(100)-(2×1), with one H on each dimer atom"], "about": "Plane-wave PAW DFT on slabs in the DFT code, with no zero-point terms. A learned potential proposed the structures, r²SCAN+rVV10 converged them, and any other method is a single point on those. This sort of step hasn't been checked against measurements. Where 17 of our saddles' energies from the gas were set against experiments, mostly for small molecules on silicon and metals, r²SCAN+rVV10 was off by 0.38 eV on average (70% of their mean size), and too low in 16. On the same structures the error was 0.30 eV (55%) in rev-vdW-DF2, 0.28 eV (51%) in RPBE. RPBE has no dispersion term, so can put a state that dispersion binds, as it does a large adsorbed molecule, far too high. The methods' agreement is therefore also counted without it."}, {"for": ["Ge(100)-(2×1), with one OH and one H on each dimer, and every OH on the same side of the row", "amorphous SiO₂ with 4.1 OH per nm²", "α-cristobalite SiO₂(101) with 4.9 NH₂ per nm²", "α-cristobalite SiO₂(101) with 4.9 single silanols per nm²", "β-Si₃N₄(0001) with 6.0 NH₂ and 6.0 NH per nm²"], "about": "Plane-wave PAW DFT on slabs in the DFT code, with no zero-point terms. A learned potential proposed the structures, r²SCAN+rVV10 converged them, and any other method is a single point on those. This sort of step missed our check against measurements. Against 4 measured apparent activation energies, of silanes with silica's OH and of water with Al–CH₃, with zero-point terms added, r²SCAN+rVV10 was off by 0.27 eV on average (31% of their mean size), and too low in 2. On the same structures the error was 0.26 eV (30%) in HSE06-D3(BJ), 0.28 eV (33%) in rev-vdW-DF2, 0.48 eV (56%) in RPBE. Of 5 differences over 0.3 eV between those cases, r²SCAN+rVV10 had the right sign in 3, and was off by 0.45 eV (55%) on average. One reference was measured in supercritical CO₂, and one is our slope through two measured rates. No barrier of a metal precursor, or on a nitride, was checked. As a rough test of energies, one molecule's ligand exchanges in r²SCAN+rVV10 released this share of a whole cycle's measured heat, which includes the film's condensation: 72% for Al₂O₃. RPBE has no dispersion term, so can put a state that dispersion binds, as it does a large adsorbed molecule, far too high. The methods' agreement is therefore also counted without it. A value “on a cluster” is a hybrid's on the slab, corrected to the named method on a cluster that is cut from it, and so isn't independent of that hybrid's."}, {"for": ["Si(100)-(2×1), with one H on each dimer atom", "Si₀.₅Ge₀.₅(100)-(2×1), with one H on each dimer atom"], "about": "Plane-wave PAW DFT on slabs in the DFT code, with no zero-point terms. A learned potential proposed the structures, r²SCAN+rVV10 converged them, and any other method is a single point on those. This sort of step hasn't been checked against measurements. Where 17 of our saddles' energies from the gas were set against experiments, mostly for small molecules on silicon and metals, r²SCAN+rVV10 was off by 0.38 eV on average (70% of their mean size), and too low in 16. On the same structures the error was 0.30 eV (55%) in rev-vdW-DF2, 0.28 eV (51%) in RPBE. RPBE has no dispersion term, so can put a state that dispersion binds, as it does a large adsorbed molecule, far too high. The methods' agreement is therefore also counted without it. A value “on a cluster” is a hybrid's on the slab, corrected to the named method on a cluster that is cut from it, and so isn't independent of that hybrid's."}], "members": [{"member": "AlN(10-10), with one NH₂ on each top Al and one H on each top N", "note": "Its own record lists a doubt.", "r²SCAN+rVV10": -2.97, "HSE06-D3(BJ)": -3.07, "rev-vdW-DF2": -2.66, "RPBE": -1.36, "ωB97M-V": -2.99}, {"member": "Ge(100)-(2×1), with one H on each dimer atom", "r²SCAN+rVV10": -1.02, "HSE06-D3(BJ)": -1.19, "rev-vdW-DF2": -1.03, "RPBE": -0.57, "ωB97M-V": -0.99}, {"member": "Ge(100)-(2×1), with one OH and one H on each dimer, and every OH on the same side of the row", "r²SCAN+rVV10": -2.72, "HSE06-D3(BJ)": -2.65, "rev-vdW-DF2": -2.52, "RPBE": -1.72, "ωB97M-V": -2.69}, {"member": "Si(100)-(2×1), with one H on each dimer atom", "r²SCAN+rVV10": -0.79, "CCSD(T) on a cluster": -0.85, "HSE06-D3(BJ)": -0.97, "rev-vdW-DF2": -0.82, "RPBE": -0.33, "ωB97M-V": -0.76}, {"member": "Si₀.₅Ge₀.₅(100)-(2×1), with one H on each dimer atom", "r²SCAN+rVV10": -0.81, "CCSD(T) on a cluster": -0.86, "HSE06-D3(BJ)": -0.99, "rev-vdW-DF2": -0.82, "RPBE": -0.34, "ωB97M-V": -0.76}, {"member": "TiN(111), with a full layer of NH in the places of the next N", "r²SCAN+rVV10": -2.25, "rev-vdW-DF2": -2.05, "RPBE": -1.18}, {"member": "amorphous HfO₂ with 6.7 OH per nm²", "note": "It lies at whichever site of one amorphous patch its own search chose, so a difference from another member can be that of their sites.", "r²SCAN+rVV10": -3.91, "HSE06-D3(BJ)": -3.9, "rev-vdW-DF2": -3.5, "RPBE": -2.21, "ωB97M-V": -3.9}, {"member": "amorphous SiO₂ with 4.1 OH per nm²", "note": "Its own record lists a doubt. It lies at whichever site of one amorphous patch its own search chose, so a difference from another member can be that of their sites.", "r²SCAN+rVV10": -3.2, "CCSD(T) on a cluster": -3.14, "HSE06-D3(BJ)": -3.07, "rev-vdW-DF2": -2.92, "RPBE": -2.12, "ωB97M-V": -3.08}, {"member": "amorphous Ta₂O₅ with 4.7 OH per nm²", "note": "It lies at whichever site of one amorphous patch its own search chose, so a difference from another member can be that of their sites.", "r²SCAN+rVV10": -3.46, "HSE06-D3(BJ)": -3.47, "rev-vdW-DF2": -3.22, "RPBE": -2.46, "ωB97M-V": -3.39}, {"member": "chlorinated α-Al₂O₃(0001), with 5.1 terminal Cl and 5.1 bridging OH per nm²", "r²SCAN+rVV10": -2.8, "HSE06-D3(BJ)": -2.87, "rev-vdW-DF2": -2.52, "RPBE": -0.54, "ωB97M-V": -2.87}, {"member": "hydroxylated anatase TiO₂(001), with 4.7 terminal OH per nm²", "note": "Its own record lists a doubt.", "r²SCAN+rVV10": -3.57, "HSE06-D3(BJ)": -3.53, "rev-vdW-DF2": -3.3, "RPBE": -2.43, "ωB97M-V": -3.41}, {"member": "hydroxylated hexagonal La₂O₃(0001), with 10.0 OH per nm²", "note": "Its own record lists a doubt.", "r²SCAN+rVV10": -3.84, "HSE06-D3(BJ)": -3.95, "rev-vdW-DF2": -3.5, "RPBE": -2.38, "ωB97M-V": -3.8}, {"member": "hydroxylated monoclinic HfO₂(-111), with 2.3 terminal OH, 2.3 bridging OH and 2.3 H₂O per nm²", "note": "Its own record lists a doubt. In RPBE another of its products lies lower.", "r²SCAN+rVV10": -4.07, "HSE06-D3(BJ)": -4.03, "rev-vdW-DF2": -3.6, "RPBE": -2.32, "ωB97M-V": -4.11}, {"member": "hydroxylated monoclinic ZrO₂(-111), with 2.3 terminal OH, 2.3 bridging OH and 2.3 H₂O per nm²", "note": "Its own record lists a doubt. In RPBE another of its products lies lower.", "r²SCAN+rVV10": -4.06, "HSE06-D3(BJ)": -4.05, "rev-vdW-DF2": -3.62, "RPBE": -2.35, "ωB97M-V": -4.12}, {"member": "hydroxylated monoclinic ZrO₂(001), with 7.5 bridging OH per nm²", "r²SCAN+rVV10": -4.22, "HSE06-D3(BJ)": -4.27, "rev-vdW-DF2": -3.82, "RPBE": -2.55, "ωB97M-V": -4.28}, {"member": "hydroxylated wurtzite ZnO(0001), with 5.6 bridging OH per nm²", "note": "Its own record lists a doubt. Its barrier is out of a deeper well, in which a ligand has passed to the surface.", "r²SCAN+rVV10": -3.97, "HSE06-D3(BJ)": -3.99, "rev-vdW-DF2": -3.61, "RPBE": -2.53}, {"member": "hydroxylated wurtzite ZnO(10-10), with 3.0 terminal OH, 3.0 bridging OH and 3.0 H₂O per nm²", "r²SCAN+rVV10": -3.5, "HSE06-D3(BJ)": -3.43, "rev-vdW-DF2": -3.1, "RPBE": -2.11, "ωB97M-V": -3.45}, {"member": "hydroxylated α-Al₂O₃(0001), with 15.3 bridging OH per nm²", "r²SCAN+rVV10": -3.12, "HSE06-D3(BJ)": -3.17, "rev-vdW-DF2": -2.87, "RPBE": -1.79, "ωB97M-V": -3.11}, {"member": "hydroxylated β-Ga₂O₃(010), with 5.8 terminal OH and 5.8 bridging OH per nm²", "r²SCAN+rVV10": -3.94, "HSE06-D3(BJ)": -3.8, "rev-vdW-DF2": -3.51, "RPBE": -2.2, "ωB97M-V": -3.93}, {"member": "α-cristobalite SiO₂(101) with 4.9 NH₂ per nm²", "r²SCAN+rVV10": -2.39, "HSE06-D3(BJ)": -2.38, "rev-vdW-DF2": -2.16, "RPBE": -1.37, "ωB97M-V": -2.33}, {"member": "α-cristobalite SiO₂(101) with 4.9 single silanols per nm²", "r²SCAN+rVV10": -3.2, "CCSD(T) on a cluster": -3.21, "HSE06-D3(BJ)": -3.13, "rev-vdW-DF2": -2.97, "RPBE": -2.16, "ωB97M-V": -3.14}, {"member": "β-Si₃N₄(0001) with 6.0 NH₂ and 6.0 NH per nm²", "note": "In RPBE another of its products lies lower.", "r²SCAN+rVV10": -2.33, "HSE06-D3(BJ)": -2.37, "rev-vdW-DF2": -2.05, "RPBE": -0.75, "ωB97M-V": -2.35}], "agreement": {"margin": 0.03, "all methods but RPBE and CCSD(T) on a cluster": {"on_each_member's_sign": {"agree": 22, "disagree": 0}, "on_each_pair's_order": {"agree": 213, "disagree": 6, "too_close_to_tell": 12}}, "all methods": {"on_each_member's_sign": {"agree": 22, "disagree": 0}, "on_each_pair's_order": {"agree": 192, "disagree": 26, "too_close_to_tell": 13}}, "rev-vdW-DF2 against r²SCAN+rVV10": {"on_each_member's_sign": {"agree": 22, "disagree": 0}, "on_each_pair's_order": {"agree": 219, "disagree": 1, "too_close_to_tell": 11}, "mean_difference": 0.271, "mean_absolute_difference_as_percent_of_the_mean_size": 9.2, "mean_absolute_difference_in_changes_between_members_as_percent_of_their_mean_size": 13.6}, "HSE06-D3(BJ) against r²SCAN+rVV10": {"on_each_member's_sign": {"agree": 21, "disagree": 0}, "on_each_pair's_order": {"agree": 198, "disagree": 5, "too_close_to_tell": 7}, "mean_difference": -0.0186, "mean_absolute_difference_as_percent_of_the_mean_size": 2.5, "mean_absolute_difference_in_changes_between_members_as_percent_of_their_mean_size": 9.4}, "ωB97M-V against r²SCAN+rVV10": {"on_each_member's_sign": {"agree": 20, "disagree": 0}, "on_each_pair's_order": {"agree": 181, "disagree": 1, "too_close_to_tell": 8}, "mean_difference": 0.023, "mean_absolute_difference_as_percent_of_the_mean_size": 1.7, "mean_absolute_difference_in_changes_between_members_as_percent_of_their_mean_size": 5.7}, "RPBE against r²SCAN+rVV10": {"on_each_member's_sign": {"agree": 22, "disagree": 0}, "on_each_pair's_order": {"agree": 197, "disagree": 23, "too_close_to_tell": 11}, "mean_difference": 1.29, "mean_absolute_difference_as_percent_of_the_mean_size": 42.9, "mean_absolute_difference_in_changes_between_members_as_percent_of_their_mean_size": 45.7}, "CCSD(T) on a cluster against r²SCAN+rVV10": {"on_each_member's_sign": {"agree": 4, "disagree": 0}, "on_each_pair's_order": {"agree": 4, "disagree": 0, "too_close_to_tell": 2}, "mean_difference": -0.015, "mean_absolute_difference_as_percent_of_the_mean_size": 2.2, "mean_absolute_difference_in_changes_between_members_as_percent_of_their_mean_size": 4.2}}}]}